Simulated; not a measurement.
{"formula": "Y4BiPTe2", "space_group": "P2/m", "property": "Bader charges", "method": {"name": "r²SCAN+rVV10, with Bader's analysis of the density", "program": "our DFT code", "known_error": "In our tests on over 100 crystals, our DFT code's and VASP's mean charges of an element differed by 0.01 e in the median, and by about 0.3 e at most, in perchlorates, where our DFT code's match a calculation with all the electrons."}, "notes": ["Sites are numbered by element in the order of the structure's list, and are given only where an element's atoms differ by 0.05 e or more.", "A Bader charge is not an oxidation state: in a salt it's usually smaller, and in an alloy it also counts how the atoms share the space.", "Our own script averages the atoms' charges, and gives any maximum of the density on a bond between two like atoms of a non-metal or metalloid to those atoms.", "Electrons between the atoms, as in an electride, count as an atom's unless the density has a maximum there.", "The values leave out spin–orbit coupling."], "structure": {"cell": {"a": 7.464, "b": 4.253, "c": 7.456, "beta": 109}, "sites": [["Y", "2m", 0.2188, 0, 0.7201], ["Y", "2n", 0.2303, 0.5, 0.2662], ["Bi", "1a", 0, 0, 0], ["P", "1f", 0, 0.5, 0.5], ["Te", "1e", 0.5, 0.5, 0], ["Te", "1g", 0.5, 0, 0.5]], "relaxed_in": "r²SCAN+rVV10", "starting_structure": "a calculated one from the Alexandria database"}, "values": {"mean_charges_e": {"Y": 1.71, "Bi": -1.77, "P": -2.14, "Te": -1.47}, "charges_of_unlike_sites_e": {"Te1": -1.42, "Te2": -1.52}, "mean_basin_volumes_Å3": {"Y": 16.7, "Bi": 41.3, "P": 33.3, "Te": 41.2}}, "ground_state": {"method": "r²SCAN+rVV10", "program": "our DFT code", "energy_above_hull_meV_per_atom": 42, "magnetic_order": "none"}, "run_times": {"this_property": ["Our DFT code, r²SCAN+rVV10 single point with Bader charges (8 atoms, 384 k-points): 17 s on 16 vCPUs (AMD EPYC)."]}}